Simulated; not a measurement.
{"formula": "C24H26N4", "space_group": "P-1", "property": "relaxed structure and formation energy", "method": {"name": "r²SCAN+rVV10", "program": "dft", "known_error": "On molecular and organic crystals with hydrogen in our tests, none with a Hubbard U, it put 14 formation energies 0.1 eV per atom below their measured enthalpies, and made volumes 5% too small, on average. Its competing phases and elements may have used any of our builds. Put on one zero, their energies agreed within 0.13 meV per atom in nine of ten, but about one magnetic run in fifty ended in another state."}, "notes": ["The hull is built from a list of measured and predicted phases of these elements, in the same method. Most of those were relaxed by a learned potential and then loosely by DFT, which in a few left the potential's cell as it was.", "The formation energy leaves out zero-point energy, which matters with so much hydrogen.", "The cohesive energy is relative to free atoms, and not to free molecules.", "An organic compound can lie far above the hull and still keep, since its bonds change only over high barriers.", "The groups are judged by their atoms' distances, and leave out bonds to metals.", "A label such as C1 counts that element's sites, in the structure's order.", "The formation energy is relative to graphite, H₂ molecules and N₂ molecules.", "Our list of phases has no other structure of this formula, so none was compared.", "In a crystal of molecules, the gap in r²SCAN+rVV10 was typically 35 to 45% narrower than by G₀W₀ in our tests."], "values": {"formation_energy_eV_per_atom": 0.043, "energy_above_hull_meV_per_atom": 234, "cohesive_energy_eV_per_atom": 4.86, "band_gap_eV": 2.67, "gap_is_direct": false, "least_direct_gap_eV": 2.69, "density_g_per_cm3": 1.27, "volume_Å3_per_atom": 8.96, "magnetic_order": "none", "covalent_groups_of_non_metals_per_formula_unit": {"C7H10N2": 2, "C10H6": 1}, "dimensions_of_bonding": 0, "is_polar": false, "nearest_neighbours_Å": {"C–H": 1.08, "C–C": 1.21, "C–N": 1.34}, "neighbours": {"C1, C6, C11 and C12": "1 H at 1.08 Å and 2 C at 1.38 to 1.42 Å (C–C–C 119 to 121°)", "C2 and C7": "1 H at 1.09 Å, 1 N at 1.34 Å and 1 C at 1.38 Å (N–C–C 125°)", "C3 and C5": "3 H at 1.09 to 1.10 Å and 1 N at 1.45 Å", "C4": "1 N at 1.35 Å and 2 C at 1.41 and 1.42 Å", "C8": "1 H at 1.09 Å and 1 C at 1.21 Å", "C9": "2 C at 1.21 and 1.42 Å (179° apart)", "C10": "3 C (2 at 1.40 and 1 at 1.42 Å)", "H1, H2, H3, H4, H5, H6, H7, H8, H9, H10, H11, H12 and H13": "1 C at 1.08 to 1.10 Å", "N1": "3 C (1 at 1.35 and 2 at 1.45 Å)", "N2": "2 C at 1.34 Å (116° apart)"}, "lowest_mixture_of_other_formulas": [{"formula": "C", "share_of_atoms": 0.38}, {"formula": "CH4", "space_group": "I-43m", "share_of_atoms": 0.324, "formation_energy_eV_per_atom": -0.258, "structure_is_from": "the Materials Project"}, {"formula": "NH3", "space_group": "P2_13", "share_of_atoms": 0.296, "formation_energy_eV_per_atom": -0.365, "structure_is_from": "the Materials Project"}], "energy_above_that_mixture_meV_per_atom": 234}, "structure": {"cell": {"a": 7.476, "b": 7.639, "c": 9.391, "alpha": 101.61, "beta": 110.32, "gamma": 95.86}, "sites": [["C", "2i", -0.0003, -0.0017, 0.2073], ["C", "2i", 0.0494, 0.1732, 0.1974], ["C", "2i", 0.0941, 0.3584, 0.7651], ["C", "2i", 0.1014, 0.9457, 0.3451], ["C", "2i", 0.1734, 0.7269, 0.5017], ["C", "2i", 0.2473, 0.0826, 0.4663], ["C", "2i", 0.2815, 0.2539, 0.4437], ["C", "2i", 0.3232, 0.6071, 0.177], ["C", "2i", 0.3772, 0.7227, 0.1222], ["C", "2i", 0.4395, 0.8613, 0.0603], ["C", "2i", 0.4529, 0.0447, 0.1321], ["C", "2i", 0.4873, 0.8184, 0.9269], ["H", "2i", 0.0275, 0.7875, 0.9094], ["H", "2i", 0.0714, 0.3779, 0.8758], ["H", "2i", 0.1166, 0.0956, 0.8907], ["H", "2i", 0.0959, 0.4882, 0.7342], ["H", "2i", 0.1283, 0.5826, 0.4868], ["H", "2i", 0.153, 0.8046, 0.6046], ["H", "2i", 0.2357, 0.319, 0.7834], ["H", "2i", 0.2749, 0.5052, 0.2279], ["H", "2i", 0.3284, 0.7516, 0.5226], ["H", "2i", 0.3315, 0.057, 0.5772], ["H", "2i", 0.392, 0.3592, 0.5382], ["H", "2i", 0.4143, 0.0776, 0.234], ["H", "2i", 0.4788, 0.6771, 0.8716], ["N", "2i", 0.0614, 0.7755, 0.3599], ["N", "2i", 0.1878, 0.303, 0.3119]], "relaxed_in": "r²SCAN+rVV10", "before_relaxation": {"source": "a measured one from the Crystallography Open Database", "space_group": "P-1", "cell": {"a": 7.7, "b": 7.78, "c": 9.674, "alpha": 101.77, "beta": 110.57, "gamma": 97.19}, "sites": [["C", "2i", 0.0042, 0.0038, 0.2119], ["C", "2i", 0.0547, 0.175, 0.2021], ["C", "2i", 0.0936, 0.3501, 0.7603], ["C", "2i", 0.1045, 0.9537, 0.345], ["C", "2i", 0.1704, 0.7384, 0.4981], ["C", "2i", 0.2518, 0.09, 0.4609], ["C", "2i", 0.2882, 0.2574, 0.4386], ["C", "2i", 0.326, 0.614, 0.1729], ["C", "2i", 0.3779, 0.726, 0.1205], ["C", "2i", 0.44, 0.8644, 0.0591], ["C", "2i", 0.4497, 0.0444, 0.125], ["C", "2i", 0.4911, 0.8214, 0.9328], ["H", "2i", 0.0153, 0.7966, 0.8897], ["H", "2i", 0.0728, 0.3671, 0.8561], ["H", "2i", 0.0979, 0.0806, 0.8706], ["H", "2i", 0.0996, 0.4638, 0.7317], ["H", "2i", 0.1281, 0.61, 0.4856], ["H", "2i", 0.1506, 0.8087, 0.5855], ["H", "2i", 0.2133, 0.3108, 0.7745], ["H", "2i", 0.2844, 0.5245, 0.2148], ["H", "2i", 0.3057, 0.7647, 0.5164], ["H", "2i", 0.3256, 0.0661, 0.554], ["H", "2i", 0.3875, 0.3463, 0.5195], ["H", "2i", 0.4152, 0.0749, 0.2106], ["H", "2i", 0.485, 0.6995, 0.8866], ["N", "2i", 0.0621, 0.7856, 0.3603], ["N", "2i", 0.1946, 0.3057, 0.3115]]}}, "measured": ["Measured at 173 K: a = 7.700 Å, b = 7.780 Å, c = 9.674 Å, α = 101.77°, β = 110.57° and γ = 97.19° (Bosch, Crystal Growth & Design, 2010; COD 4501919). The relaxed volume is 6.7% smaller. In the measured cell, the relaxed fractional coordinates put every atom but H within 0.11 Å of its measured place, and every H within 0.24 Å. A measured place of H is often rough, above all where it was found with X-rays, which hardly see H and put it too near the atom that it is bonded to."], "notes_on_the_results": {"notes": ["DFT reaches this structure both by itself and after a learned potential has taken the relaxation's first steps. No distortion of lower symmetry was looked for, except any that an order of spins or orbitals brings, so the crystal may be unstable against one.", "Its volume ends 7% smaller than in the measured structure from which it began. The calculation leaves out thermal and zero-point expansion.", "The strongest bonds, judged by their lengths, form separate C₇H₁₀N₂ and C₁₀H₆ groups, and the shortest contact between those is H–N at 2.02 Å. Between atoms other than H it is C–N at 3.10 Å.", "No moments survive from a start with parallel spins.", "The band gap is indirect, from a point near k = (−0.44, 0.27, 0.01) to the zone-boundary point k = (0.5, 0, 0). At their nearest, the two edges' k-points lie 0.25 Å⁻¹ apart. The least direct gap lies at the zone-boundary point k = (0.5, 0, 0). Here k is in the reciprocal axes of the conventional cell."]}, "run_times": {"relaxation_and_ground_state": ["The learned potential PET-MAD, first guess at the structure, which DFT may not use (54 atoms): 47 s on 4 vCPUs (AMD EPYC).", "r²SCAN+rVV10 single point, 2 runs (54 atoms, 18 k-points, spin-polarised): 9 to 11 s each on 16 vCPUs (AMD EPYC).", "r²SCAN+rVV10 relaxation, 5 runs (54 atoms): from 8 s (3×3×3 k-mesh, 2 steps) to 25 s (18 k-points, 15 steps) on 16 vCPUs (AMD EPYC), summing to 84 s.", "r²SCAN+rVV10 single point with band energies, 2 runs (54 atoms, 3×3×3 k-mesh): 18 s (bands at 92 k-points) and 19 s (bands at 108 k-points) on 16 vCPUs (AMD EPYC).", "Together these used 41 vCPU-minutes."]}}